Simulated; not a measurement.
{"formula": "NaNi(SO4)F·2H2O", "space_group": "P2_1/m", "property": "infrared spectrum", "method": {"name": "r²SCAN+U (U = 2.4 eV on Ni), from the harmonic vibrations at Γ and the Born charges, with those charges from Berry phases, and with the electronic permittivity in HSE06", "program": "dft", "known_error": "In our tests of r²SCAN on 200 measured infrared and Raman lines of 41 crystals, half of the frequencies were within 1.6% and nine in ten within 7%, soft ones worst, but no intensity was compared with a measurement; none of those tests was on a magnet."}, "notes": ["In our tests HSE06's electronic permittivity was 5% below the measured one in MnO, and 7 to 25% below PBEsol+U's in four oxides.", "By symmetry, the optical modes are 22Ag + 17Bg, seen in Raman spectra alone; and 19Au + 23Bu, seen in infrared spectra alone.", "Only a few kinds of bond are examined in naming a mode's motion, so it may also stretch others.", "The lines are at their harmonic, transverse frequencies. Stability away from Γ wasn't calculated. Intensities are areas, averaged over directions and for a mole of the formula as it's written. A relative one has the largest as 100, and is null where symmetry forbids the line. Brackets give the direction of the field that is absorbed. Only the main shares of the kinetic energy are given.", "Harmonic stretches of bonds to H lie several per cent above the real ones.", "The remaining notes are on the crystal's structure and ground state.", "In our tests on oxides of divalent Mn or Ni, the gap in r²SCAN with a U was mostly too narrow, by up to 1.8 eV.", "r²SCAN+U can choose the wrong magnetic order, or give one to a crystal that really has none."], "values": {"infrared_active_lines": 42, "strongest_line_cm-1": 3596, "its_intensity_km_per_mol": 1724, "total_intensity_km_per_mol": 9769, "highest_polar_longitudinal_frequency_cm-1": 3634, "lines": [{"frequency_cm-1": 62, "symmetry": "Bg", "relative_intensity": null, "raman_active": true, "kinetic_energy": "O 69%, Na 28%", "motion": "turns SO₄ groups"}, {"frequency_cm-1": 78, "symmetry": "Au (∥ b)", "relative_intensity": 0, "raman_active": false, "kinetic_energy": "O 56%, Na 23%, Ni 18%"}, {"frequency_cm-1": 99, "symmetry": "Au (∥ b)", "relative_intensity": 2, "raman_active": false, "kinetic_energy": "Na 37%, O 31%, Ni 24%"}, {"frequency_cm-1": 100, "symmetry": "Ag", "relative_intensity": null, "raman_active": true, "kinetic_energy": "O 71%, S 28%", "motion": "shifts SO₄ groups"}, {"frequency_cm-1": 118, "symmetry": "Bg", "relative_intensity": null, "raman_active": true, "kinetic_energy": "O 69%, S 20%", "motion": "shifts SO₄ groups"}, {"frequency_cm-1": 122, "symmetry": "Ag", "relative_intensity": null, "raman_active": true, "kinetic_energy": "Na 55%, O 32%"}, {"frequency_cm-1": 125, "symmetry": "Bu (⊥ b)", "relative_intensity": 3, "raman_active": false, "kinetic_energy": "Na 53%, O 32%"}, {"frequency_cm-1": 128, "symmetry": "Bg", "relative_intensity": null, "raman_active": true, "kinetic_energy": "O 47%, Na 43%"}, {"frequency_cm-1": 136, "symmetry": "Bu (⊥ b)", "relative_intensity": 1, "raman_active": false, "kinetic_energy": "O 47%, Ni 23%"}, {"frequency_cm-1": 136, "symmetry": "Ag", "relative_intensity": null, "raman_active": true, "kinetic_energy": "F 79%"}, {"frequency_cm-1": 143, "symmetry": "Ag", "relative_intensity": null, "raman_active": true, "kinetic_energy": "O 48%, Na 43%"}, {"frequency_cm-1": 147, "symmetry": "Au (∥ b)", "relative_intensity": 0, "raman_active": false, "kinetic_energy": "Ni 57%, O 32%"}, {"frequency_cm-1": 161, "symmetry": "Au (∥ b)", "relative_intensity": 2, "raman_active": false, "kinetic_energy": "O 51%, Ni 35%"}, {"frequency_cm-1": 166, "symmetry": "Bu (⊥ b)", "relative_intensity": 3, "raman_active": false, "kinetic_energy": "O 46%, Na 27%"}, {"frequency_cm-1": 175, "symmetry": "Au (∥ b)", "relative_intensity": 1, "raman_active": false, "kinetic_energy": "O 49%, Ni 28%"}, {"frequency_cm-1": 192, "symmetry": "Ag", "relative_intensity": null, "raman_active": true, "kinetic_energy": "Na 49%, O 31%"}, {"frequency_cm-1": 199, "symmetry": "Bu (⊥ b)", "relative_intensity": 1, "raman_active": false, "kinetic_energy": "Na 41%, F 26%, Ni 17%"}, {"frequency_cm-1": 203, "symmetry": "Bu (⊥ b)", "relative_intensity": 4, "raman_active": false, "kinetic_energy": "F 51%, Ni 35%"}, {"frequency_cm-1": 204, "symmetry": "Bg", "relative_intensity": null, "raman_active": true, "kinetic_energy": "O 77%, H 17%", "motion": "shifts H₂O groups"}, {"frequency_cm-1": 210, "symmetry": "Au (∥ b)", "relative_intensity": 0, "raman_active": false, "kinetic_energy": "O 58%, Ni 28%"}, {"frequency_cm-1": 214, "symmetry": "Ag", "relative_intensity": null, "raman_active": true, "kinetic_energy": "O 77%"}, {"frequency_cm-1": 222, "symmetry": "Bg", "relative_intensity": null, "raman_active": true, "kinetic_energy": "O 80%"}, {"frequency_cm-1": 239, "symmetry": "Bu (⊥ b)", "relative_intensity": 1, "raman_active": false, "kinetic_energy": "O 42%, Na 19%, Ni 18%"}, {"frequency_cm-1": 253, "symmetry": "Au (∥ b)", "relative_intensity": 3, "raman_active": false, "kinetic_energy": "O 68%", "motion": "shifts H₂O groups"}, {"frequency_cm-1": 255, "symmetry": "Bg", "relative_intensity": null, "raman_active": true, "kinetic_energy": "O 91%", "motion": "turns SO₄ groups"}, {"frequency_cm-1": 258, "symmetry": "Ag", "relative_intensity": null, "raman_active": true, "kinetic_energy": "O 62%", "motion": "shifts H₂O groups"}, {"frequency_cm-1": 259, "symmetry": "Bu (⊥ b)", "relative_intensity": 5, "raman_active": false, "kinetic_energy": "Ni 53%, O 36%"}, {"frequency_cm-1": 273, "symmetry": "Ag", "relative_intensity": null, "raman_active": true, "kinetic_energy": "O 74%", "motion": "shifts H₂O groups"}, {"frequency_cm-1": 282, "symmetry": "Au (∥ b)", "relative_intensity": 2, "raman_active": false, "kinetic_energy": "O 80%"}, {"frequency_cm-1": 292, "symmetry": "Bu (⊥ b)", "relative_intensity": 9, "raman_active": false, "kinetic_energy": "O 82%", "motion": "shifts H₂O groups"}, {"frequency_cm-1": 310, "symmetry": "Bu (⊥ b)", "relative_intensity": 1, "raman_active": false, "kinetic_energy": "O 51%, Na 25%"}, {"frequency_cm-1": 314, "symmetry": "Ag", "relative_intensity": null, "raman_active": true, "kinetic_energy": "F 66%, Na 22%"}, {"frequency_cm-1": 353, "symmetry": "Bg", "relative_intensity": null, "raman_active": true, "kinetic_energy": "O 88%", "motion": "shifts H₂O groups"}, {"frequency_cm-1": 372, "symmetry": "Bu (⊥ b)", "relative_intensity": 3, "raman_active": false, "kinetic_energy": "F 55%, Ni 40%", "motion": "stretches Ni–F"}, {"frequency_cm-1": 381, "symmetry": "Ag", "relative_intensity": null, "raman_active": true, "kinetic_energy": "O 86%", "motion": "shifts H₂O groups"}, {"frequency_cm-1": 397, "symmetry": "Au (∥ b)", "relative_intensity": 0, "raman_active": false, "kinetic_energy": "O 63%, Ni 30%", "motion": "shifts H₂O groups"}, {"frequency_cm-1": 406, "symmetry": "Bu (⊥ b)", "relative_intensity": 4, "raman_active": false, "kinetic_energy": "O 67%, Ni 27%", "motion": "shifts H₂O groups"}, {"frequency_cm-1": 443, "symmetry": "Bg", "relative_intensity": null, "raman_active": true, "kinetic_energy": "O 46%, F 41%", "motion": "stretches Ni–F"}, {"frequency_cm-1": 452, "symmetry": "Ag", "relative_intensity": null, "raman_active": true, "kinetic_energy": "O 97%", "motion": "bends SO₄ groups"}, {"frequency_cm-1": 462, "symmetry": "Au (∥ b)", "relative_intensity": 0, "raman_active": false, "kinetic_energy": "O 84%", "motion": "bends SO₄ groups"}, {"frequency_cm-1": 464, "symmetry": "Bu (⊥ b)", "relative_intensity": 0, "raman_active": false, "kinetic_energy": "O 95%", "motion": "bends SO₄ groups"}, {"frequency_cm-1": 471, "symmetry": "Au (∥ b)", "relative_intensity": 13, "raman_active": false, "kinetic_energy": "F 72%, Ni 20%", "motion": "stretches Ni–F"}, {"frequency_cm-1": 476, "symmetry": "Bg", "relative_intensity": null, "raman_active": true, "kinetic_energy": "O 49%, F 47%", "motion": "stretches Ni–F"}, {"frequency_cm-1": 486, "symmetry": "Au (∥ b)", "relative_intensity": 17, "raman_active": false, "kinetic_energy": "H 81%, O 16%", "motion": "turns H₂O groups"}, {"frequency_cm-1": 500, "symmetry": "Bg", "relative_intensity": null, "raman_active": true, "kinetic_energy": "H 63%, O 25%", "motion": "turns H₂O groups"}, {"frequency_cm-1": 587, "symmetry": "Bu (⊥ b)", "relative_intensity": 21, "raman_active": false, "kinetic_energy": "O 47%, H 38%", "motion": "bends SO₄ groups"}, {"frequency_cm-1": 592, "symmetry": "Ag", "relative_intensity": null, "raman_active": true, "kinetic_energy": "O 60%, H 21%, S 18%", "motion": "bends SO₄ groups"}, {"frequency_cm-1": 604, "symmetry": "Bu (⊥ b)", "relative_intensity": 10, "raman_active": false, "kinetic_energy": "O 71%, S 22%", "motion": "bends SO₄ groups"}, {"frequency_cm-1": 606, "symmetry": "Ag", "relative_intensity": null, "raman_active": true, "kinetic_energy": "O 73%, S 19%", "motion": "bends SO₄ groups"}, {"frequency_cm-1": 619, "symmetry": "Au (∥ b)", "relative_intensity": 0, "raman_active": false, "kinetic_energy": "O 72%, S 20%", "motion": "bends SO₄ groups"}, {"frequency_cm-1": 642, "symmetry": "Bg", "relative_intensity": null, "raman_active": true, "kinetic_energy": "O 69%, H 18%", "motion": "bends SO₄ groups"}, {"frequency_cm-1": 663, "symmetry": "Ag", "relative_intensity": null, "raman_active": true, "kinetic_energy": "H 71%, O 21%", "motion": "turns H₂O groups"}, {"frequency_cm-1": 665, "symmetry": "Bu (⊥ b)", "relative_intensity": 3, "raman_active": false, "kinetic_energy": "H 52%, O 41%"}, {"frequency_cm-1": 714, "symmetry": "Au (∥ b)", "relative_intensity": 11, "raman_active": false, "kinetic_energy": "H 83%, O 15%", "motion": "turns H₂O groups"}, {"frequency_cm-1": 717, "symmetry": "Bg", "relative_intensity": null, "raman_active": true, "kinetic_energy": "H 88%", "motion": "turns H₂O groups"}, {"frequency_cm-1": 755, "symmetry": "Bg", "relative_intensity": null, "raman_active": true, "kinetic_energy": "H 93%", "motion": "turns H₂O groups"}, {"frequency_cm-1": 766, "symmetry": "Ag", "relative_intensity": null, "raman_active": true, "kinetic_energy": "H 78%, O 20%", "motion": "turns H₂O groups"}, {"frequency_cm-1": 787, "symmetry": "Bu (⊥ b)", "relative_intensity": 46, "raman_active": false, "kinetic_energy": "H 87%", "motion": "turns H₂O groups"}, {"frequency_cm-1": 803, "symmetry": "Ag", "relative_intensity": null, "raman_active": true, "kinetic_energy": "H 97%", "motion": "turns H₂O groups"}, {"frequency_cm-1": 845, "symmetry": "Au (∥ b)", "relative_intensity": 0, "raman_active": false, "kinetic_energy": "H 96%", "motion": "turns H₂O groups"}, {"frequency_cm-1": 895, "symmetry": "Bu (⊥ b)", "relative_intensity": 6, "raman_active": false, "kinetic_energy": "H 85%", "motion": "turns H₂O groups"}, {"frequency_cm-1": 969, "symmetry": "Bu (⊥ b)", "relative_intensity": 2, "raman_active": false, "kinetic_energy": "O 92%", "motion": "stretches S–O symmetrically"}, {"frequency_cm-1": 970, "symmetry": "Ag", "relative_intensity": null, "raman_active": true, "kinetic_energy": "O 96%", "motion": "stretches S–O symmetrically"}, {"frequency_cm-1": 1035, "symmetry": "Bu (⊥ b)", "relative_intensity": 55, "raman_active": false, "kinetic_energy": "O 53%, S 40%", "motion": "stretches S–O antisymmetrically"}, {"frequency_cm-1": 1055, "symmetry": "Ag", "relative_intensity": null, "raman_active": true, "kinetic_energy": "O 53%, S 41%", "motion": "stretches S–O antisymmetrically"}, {"frequency_cm-1": 1062, "symmetry": "Au (∥ b)", "relative_intensity": 43, "raman_active": false, "kinetic_energy": "O 56%, S 43%", "motion": "stretches S–O antisymmetrically"}, {"frequency_cm-1": 1108, "symmetry": "Bg", "relative_intensity": null, "raman_active": true, "kinetic_energy": "O 54%, S 44%", "motion": "stretches S–O antisymmetrically"}, {"frequency_cm-1": 1203, "symmetry": "Ag", "relative_intensity": null, "raman_active": true, "kinetic_energy": "O 56%, S 43%", "motion": "stretches S–O antisymmetrically"}, {"frequency_cm-1": 1209, "symmetry": "Bu (⊥ b)", "relative_intensity": 26, "raman_active": false, "kinetic_energy": "O 55%, S 42%", "motion": "stretches S–O antisymmetrically"}, {"frequency_cm-1": 1602, "symmetry": "Au (∥ b)", "relative_intensity": 3, "raman_active": false, "kinetic_energy": "H 94%", "motion": "bends H₂O groups"}, {"frequency_cm-1": 1645, "symmetry": "Bu (⊥ b)", "relative_intensity": 10, "raman_active": false, "kinetic_energy": "H 94%", "motion": "bends H₂O groups"}, {"frequency_cm-1": 1676, "symmetry": "Bg", "relative_intensity": null, "raman_active": true, "kinetic_energy": "H 94%", "motion": "bends H₂O groups"}, {"frequency_cm-1": 1712, "symmetry": "Ag", "relative_intensity": null, "raman_active": true, "kinetic_energy": "H 94%", "motion": "bends H₂O groups"}, {"frequency_cm-1": 3447, "symmetry": "Au (∥ b)", "relative_intensity": 38, "raman_active": false, "kinetic_energy": "H 95%", "motion": "stretches O–H"}, {"frequency_cm-1": 3457, "symmetry": "Bg", "relative_intensity": null, "raman_active": true, "kinetic_energy": "H 95%", "motion": "stretches O–H"}, {"frequency_cm-1": 3469, "symmetry": "Bu (⊥ b)", "relative_intensity": 57, "raman_active": false, "kinetic_energy": "H 96%", "motion": "stretches O–H symmetrically"}, {"frequency_cm-1": 3486, "symmetry": "Ag", "relative_intensity": null, "raman_active": true, "kinetic_energy": "H 93%", "motion": "stretches O–H"}, {"frequency_cm-1": 3517, "symmetry": "Bg", "relative_intensity": null, "raman_active": true, "kinetic_energy": "H 93%", "motion": "stretches O–H"}, {"frequency_cm-1": 3519, "symmetry": "Au (∥ b)", "relative_intensity": 57, "raman_active": false, "kinetic_energy": "H 93%", "motion": "stretches O–H"}, {"frequency_cm-1": 3542, "symmetry": "Ag", "relative_intensity": null, "raman_active": true, "kinetic_energy": "H 95%", "motion": "stretches O–H"}, {"frequency_cm-1": 3596, "symmetry": "Bu (⊥ b)", "relative_intensity": 100, "raman_active": false, "kinetic_energy": "H 93%", "motion": "stretches O–H antisymmetrically"}]}, "structure": {"cell": {"a": 5.662, "b": 7.239, "c": 7.125, "beta": 114.01}, "sites": [["Na", "2e", 0.3818, 0.25, 0.8109], ["Ni", "2a", 0, 0, 0], ["H", "4f", 0.2922, 0.5915, 0.375], ["H", "4f", 0.42, 0.0722, 0.3058], ["S", "2e", 0.8546, 0.25, 0.304], ["O", "2e", 0.1214, 0.25, 0.4551], ["O", "2e", 0.6715, 0.25, 0.4089], ["O", "4f", 0.2062, 0.5827, 0.8296], ["O", "4f", 0.3288, 0.5454, 0.2609], ["F", "2e", 0.1352, 0.25, 0.9867]], "relaxed_in": "r²SCAN+U (U = 2.4 eV on Ni)", "starting_structure": "a calculated one from the Materials Project"}, "ground_state": {"method": "r²SCAN+U", "program": "dft", "energy_above_hull_meV_per_atom": 0, "magnetic_order": "antiferromagnetic"}, "notes_on_the_results": {"notes": ["The Born charges, as means over directions and each element's atoms, are 1.16 for Na, 2.05 for Ni, 0.60 for H, 3.48 for S, −1.34 for O and −1.07 for F. A line's dipole needn't follow from the mean Born charges, since their principal values run from 0.28 to 1.11 for H, from −2.73 to −0.71 for O and from −1.60 to −0.74 for F."]}, "run_times": {"this_property": ["r²SCAN+U finite-difference Γ-point phonons with their ground state (28 atoms, 40 k-points, spin-polarised): 12 min on 16 vCPUs (AMD EPYC).", "r²SCAN+U single point with Berry-phase polarisation, 48 runs (28 atoms, 4×4×4 k-mesh, spin-polarised): 14 to 41 s each on 16 vCPUs, summing to 17 min.", "HSE06 single point (28 atoms, 12 k-points, spin-polarised): 23 s on 16 vCPUs (AMD EPYC).", "HSE06 DFPT permittivity and Born charges with their ground state (28 atoms, 12 k-points, further k-points of its own for the field's response, spin-polarised): 5.2 min on 16 vCPUs (AMD EPYC).", "Together these used 9.4 vCPU-hours."]}}